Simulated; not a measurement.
{"material": "amorphous SiO₂/largely crystalline HfO₂ with an oxide layer of 50% Be and 50% Y", "family": "dipole layers between amorphous silica and largely crystalline hafnia", "design": {"dopant": "Be", "codopant": "Y", "share": 50}, "added_cations_1e14_per_cm2": {"Be": 3.63, "Y": 3.63}, "method": "Learned potentials made this structure. NEP89 quenched the two films, and PET-MAD relaxed them, and then, with every mass set to 25 u, melted the middle of the stack at 5000 K, held it at 3200 K for 4.5 ps, cooled it to 1400 K in 9 ps and then to 100 K, and relaxed it. r²SCAN at 500 eV (PAW, Γ point, dipole correction) then relaxed it for up to 12 steps, towards 0.12 eV/Å. Atoms tagged 0 stayed where the potentials put them, and those tagged 2 moved as one body. The undoped stacks' and crystalline oxides' values were calculated beforehand in the DFT code, with the same PAW files. A threshold shift is the vacuum step of a blank, which is the same stack with a layer of HfO₂, less this stack's.", "check_against_measurements": "This method missed its check: for six elements, differences between mean shifts were 0.32 V off, where 0.25 was allowed and predicting no change gives 0.44. That supports a large change's direction, and not its size. The other quantities are unchecked. No measured shift was compared for Be. Measured with Y alone, in other stacks: −0.14 V for 0.1 nm of its oxide, and −0.22 V for 0.7 nm (Zheng et al., IEEE Transactions on Electron Devices, 2022).", "limits": "There is no silicon channel, gate metal or fixed charge, and the layer was put at the interface by hand. The potentials have no explicit long-range electrostatics. PET-MAD's energies favour large dipoles more than r²SCAN's do, so it probably exaggerates differences between layers. The slab's free faces can set its gap. The melt's height is fixed by an assumed volume for each oxide, which the added thickness mostly repeats.", "note": "This is one small glass. Its step scatters from glass to glass by 0.6 to 1.2 V, depending on the layer, so only the mean of many is a prediction. A state's shares are as the DFT code divides it among the atoms, and another division would give other shares.", "zero_of_the_shifts": "The blank only adds HfO₂ to HfO₂, which should shift nothing, yet its vacuum step lies 0.26 ± 0.05 V from that of the stack with no layer, for an unknown cause. So the zero of these shifts is unsure by about that much, and those from the blank were mostly more negative than the measured ones. This layer's mean shift is negative from the blank and positive from the stack with no layer, so the calculation doesn't show which way it moves a threshold.", "threshold_shift_of_all_cells_V": {"mean": -0.148, "standard_error": 0.07, "cells": 128, "mean_from_the_stack_with_no_layer": 0.117}, "r2SCAN": {"vacuum_step_hafnia_less_silica_eV": -1.9, "slab_gap_eV": 3.985, "highest_filled_state_shares": {"Si": 0.03, "O": 0.95, "Hf": 0.0, "Y": 0.01, "Be": 0.01}, "lowest_empty_state_shares": {"Si": 0.01, "O": 0.41, "Hf": 0.57, "Y": 0.02, "Be": 0.0}, "threshold_shift_V": -0.122, "largest_force_left_eV_per_angstrom": 0.167, "dopants": {"Be": {"effective_coordination_number": 2.94, "oxygen_bond_angstrom": 1.552, "share_of_its_oxygens_on_Si": 0.42, "share_of_its_oxygens_on_Hf": 0.58}, "Y": {"effective_coordination_number": 5.37, "oxygen_bond_angstrom": 2.252, "share_of_its_oxygens_on_Si": 0.45, "share_of_its_oxygens_on_Hf": 0.68}}, "Si_O_Si_bridges": 39, "oxygens_on_one_Si": 18, "O_O_bonds": 0}, "structure_from_the_learned_potentials": {"cell_angstrom": [10.5, 10.5, 28.0], "elements": "Si O O Si O O Si O O O O O O O O O O O Si Si O Si O O O O Si Si O O Si O O Si Si O Si O Si Si O O O O Si Si O O O O O O O Si Si O O O Si Si Si O O Si O O O Si O O O Si O Hf Hf O Hf O O O Hf O O Hf O O O O O O Hf Hf Hf O O O O Hf O Hf Hf O O Hf Hf O O Hf O Hf Hf O Hf O Hf O Hf O O O O O Hf O O Hf O O O Hf O O O O O O O O O O O Hf O Hf O Y Y Be O O O Be Y O O O O Be O Be O Y", "tags": "110110010111001001101111011001000100010100000111100100100011011010001010111222122112212221121211222211121221122221121111221122121121211221221112111111111111111111", "positions_angstrom": [[4.117, 9.95, 11.296], [3.491, 6.756, 9.563], [6.627, 9.704, 5.206], [9.157, 1.978, 11.866], [9.882, 5.813, 10.605], [6.718, 4.893, 7.4], [4.509, 2.993, 8.113], [5.882, 2.934, 8.975], [7.6, 8.615, 7.497], [8.577, 3.188, 12.813], [7.64, 6.4, 11.927], [6.847, 9.221, 10.286], [5.556, 5.339, 5.062], [1.045, 4.351, 5.723], [4.013, 9.901, 9.705], [8.348, 3.036, 8.063], [1.243, 9.675, 5.336], [7.55, 4.658, 9.984], [0.473, 5.941, 11.76], [0.204, 8.68, 6.113], [3.858, 8.395, 11.719], [6.971, 10.042, 11.717], [10.272, 3.967, 16.498], [1.011, 9.35, 10.396], [4.457, 6.346, 7.182], [7.027, 9.114, 13.053], [3.275, 6.976, 11.145], [7.862, 9.688, 6.282], [9.864, 2.401, 6.026], [9.114, 9.621, 9.466], [4.021, 10.445, 8.222], [7.293, 3.114, 5.614], [2.915, 6.08, 5.089], [0.592, 2.302, 9.475], [3.371, 5.82, 8.245], [4.822, 3.277, 6.533], [7.117, 3.914, 8.643], [8.022, 0.782, 11.69], [1.555, 5.878, 5.979], [8.268, 5.997, 10.507], [3.652, 4.265, 8.662], [3.831, 10.454, 5.102], [1.917, 5.953, 7.56], [3.85, 1.557, 8.312], [6.113, 4.17, 6.061], [0.706, 4.21, 17.866], [8.045, 7.107, 9.39], [10.234, 6.436, 13.148], [5.464, 0.196, 11.782], [1.891, 1.73, 5.955], [5.171, 9.845, 7.24], [1.804, 2.551, 10.494], [8.015, 0.734, 6.771], [0.844, 2.901, 6.459], [6.316, 1.36, 15.736], [9.223, 9.119, 5.604], [2.683, 10.059, 7.387], [0.941, 3.118, 8.073], [0.188, 9.772, 9.101], [7.868, 8.676, 9.12], [2.395, 0.167, 5.9], [1.673, 6.955, 11.46], [5.293, 0.706, 14.645], [8.362, 2.306, 6.592], [0.477, 0.828, 8.813], [4.749, 7.971, 5.183], [0.517, 7.113, 5.721], [4.431, 6.442, 5.568], [10.396, 1.355, 12.689], [0.293, 8.938, 7.72], [9.714, 2.498, 10.401], [5.069, 9.499, 5.641], [7.729, 7.516, 15.299], [6.216, 1.764, 18.902], [8.139, 3.92, 16.665], [3.721, 8.969, 21.118], [4.839, 7.221, 21.407], [6.204, 0.218, 22.88], [7.347, 10.493, 18.933], [3.72, 5.474, 21.119], [4.836, 0.22, 21.404], [1.008, 5.79, 17.909], [9.635, 9.095, 17.035], [7.502, 8.963, 22.508], [3.721, 1.972, 21.117], [7.229, 2.59, 15.186], [8.972, 5.467, 21.119], [6.248, 1.964, 20.921], [8.646, 0.214, 22.93], [0.522, 8.91, 14.108], [2.115, 6.554, 16.417], [2.254, 8.968, 22.512], [4.183, 3.756, 17.148], [3.397, 3.722, 22.931], [2.148, 3.311, 17.743], [5.253, 6.805, 14.298], [8.646, 3.712, 22.929], [4.836, 3.722, 21.405], [8.651, 7.216, 22.936], [7.499, 1.963, 22.506], [5.887, 9.02, 18.784], [3.23, 3.285, 12.742], [6.13, 4.412, 13.55], [2.251, 1.97, 22.507], [3.629, 1.644, 13.807], [0.955, 3.72, 22.881], [8.973, 8.963, 21.118], [1.176, 1.513, 18.705], [2.436, 8.491, 16.555], [10.09, 7.215, 21.41], [10.086, 3.715, 21.406], [1.002, 8.958, 20.928], [7.501, 5.464, 22.508], [0.016, 3.44, 19.1], [8.878, 0.354, 17.696], [3.403, 7.222, 22.938], [7.088, 6.191, 13.763], [5.075, 7.169, 19.269], [0.042, 6.762, 15.636], [4.897, 0.292, 19.321], [6.25, 8.962, 20.924], [6.209, 7.216, 22.881], [4.113, 4.978, 13.763], [5.401, 1.903, 17.006], [6.205, 3.718, 22.879], [2.251, 5.47, 22.511], [3.735, 5.639, 17.078], [0.998, 1.964, 20.923], [2.414, 0.219, 17.813], [8.908, 7.259, 16.826], [6.249, 5.465, 20.923], [7.956, 2.319, 17.898], [0.999, 5.464, 20.925], [7.273, 7.659, 18.116], [8.421, 5.497, 17.93], [3.397, 0.221, 22.93], [8.971, 1.963, 21.115], [2.096, 0.918, 14.62], [0.96, 7.215, 22.886], [0.955, 0.22, 22.88], [10.151, 0.349, 19.299], [6.432, 5.781, 18.733], [0.042, 1.289, 17.002], [10.087, 0.214, 21.406], [4.04, 3.308, 15.187], [1.027, 10.091, 15.919], [1.014, 10.123, 12.363], [2.05, 3.402, 11.689], [5.183, 3.659, 19.143], [3.093, 0.338, 12.207], [2.275, 5.521, 14.686], [0.071, 7.5, 14.227], [6.004, 8.947, 14.97], [4.858, 9.237, 17.077], [6.208, 4.657, 17.046], [3.927, 5.786, 11.988], [8.357, 4.856, 14.815], [3.344, 9.543, 17.321], [0.998, 4.469, 12.218], [7.441, 3.496, 13.833], [7.3, 0.122, 16.147], [0.08, 4.542, 14.298]]}, "structure_after_r2SCAN": {"cell_angstrom": [10.5, 10.5, 28.0], "elements": "Si O O Si O O Si O O O O O O O O O O O Si Si O Si O O O O Si Si O O Si O O Si Si O Si O Si Si O O O O Si Si O O O O O O O Si Si O O O Si Si Si O O Si O O O Si O O O Si O Hf Hf O Hf O O O Hf O O Hf O O O O O O Hf Hf Hf O O O O Hf O Hf Hf O O Hf Hf O O Hf O Hf Hf O Hf O Hf O Hf O O O O O Hf O O Hf O O O Hf O O O O O O O O O O O Hf O Hf O Y Y Be O O O Be Y O O O O Be O Be O Y", "tags": "110110010111001001101111011001000100010100000111100100100011011010001010111222122112212221121211222211121221122221121111221122121121211221221112111111111111111111", "positions_angstrom": [[4.152, 9.749, 11.224], [3.524, 6.679, 9.602], [6.627, 9.704, 5.206], [9.318, 1.81, 11.797], [10.036, 5.639, 10.56], [6.718, 4.893, 7.4], [4.509, 2.993, 8.113], [5.875, 2.954, 8.996], [7.6, 8.615, 7.497], [8.953, 3.005, 12.91], [7.837, 6.241, 11.95], [6.833, 9.314, 10.191], [5.556, 5.339, 5.062], [1.045, 4.351, 5.723], [4.073, 9.764, 9.646], [8.348, 3.036, 8.063], [1.243, 9.675, 5.336], [7.61, 4.697, 9.936], [0.622, 5.652, 11.735], [0.204, 8.68, 6.113], [4.0, 8.198, 11.721], [7.01, 10.074, 11.644], [10.671, 3.259, 16.382], [0.987, 9.095, 10.331], [4.457, 6.346, 7.182], [7.27, 9.095, 12.878], [3.394, 6.755, 11.201], [7.862, 9.688, 6.282], [9.864, 2.401, 6.026], [9.119, 9.735, 9.439], [4.021, 10.445, 8.222], [7.293, 3.114, 5.614], [2.915, 6.08, 5.089], [0.736, 2.237, 9.45], [3.371, 5.82, 8.245], [4.822, 3.277, 6.533], [7.117, 3.914, 8.643], [7.908, 0.944, 11.635], [1.555, 5.878, 5.979], [8.434, 5.962, 10.486], [3.652, 4.265, 8.662], [3.831, 10.454, 5.102], [1.917, 5.953, 7.56], [3.85, 1.557, 8.312], [6.113, 4.17, 6.061], [1.107, 3.468, 17.756], [8.242, 7.199, 9.5], [10.334, 5.996, 13.138], [5.425, 0.089, 11.83], [1.891, 1.73, 5.955], [5.171, 9.845, 7.24], [2.013, 2.44, 10.376], [8.015, 0.734, 6.771], [0.844, 2.901, 6.459], [6.654, 0.773, 15.584], [9.223, 9.119, 5.604], [2.683, 10.059, 7.387], [0.941, 3.118, 8.073], [0.211, 9.728, 9.103], [7.915, 8.722, 9.106], [2.395, 0.167, 5.9], [1.795, 6.752, 11.576], [5.57, 0.201, 14.518], [8.362, 2.306, 6.592], [0.629, 0.752, 8.843], [4.749, 7.971, 5.183], [0.517, 7.113, 5.721], [4.431, 6.442, 5.568], [10.427, 0.915, 12.519], [0.293, 8.938, 7.72], [9.875, 2.438, 10.399], [5.069, 9.499, 5.641], [8.08, 7.107, 15.034], [6.521, 0.954, 18.752], [8.558, 3.203, 16.659], [4.081, 8.103, 20.976], [5.199, 6.355, 21.265], [6.564, -0.648, 22.738], [7.672, 9.661, 18.75], [4.08, 4.609, 20.977], [5.196, -0.646, 21.263], [1.422, 5.041, 17.829], [9.913, 8.311, 16.875], [7.862, 8.098, 22.366], [4.081, 1.106, 20.975], [7.58, 2.023, 15.059], [9.332, 4.601, 20.977], [6.608, 1.098, 20.779], [9.006, -0.652, 22.788], [0.746, 8.409, 14.051], [2.482, 5.91, 16.368], [2.614, 8.102, 22.37], [4.528, 3.06, 17.031], [3.757, 2.856, 22.789], [2.528, 2.57, 17.63], [5.648, 6.245, 14.196], [9.006, 2.846, 22.787], [5.196, 2.857, 21.263], [9.011, 6.35, 22.794], [7.859, 1.097, 22.364], [6.216, 8.204, 18.612], [3.495, 2.899, 12.638], [6.44, 3.834, 13.459], [2.611, 1.104, 22.365], [3.938, 1.17, 13.64], [1.315, 2.854, 22.739], [9.333, 8.098, 20.976], [1.5, 0.754, 18.595], [2.828, 7.842, 16.427], [10.45, 6.35, 21.268], [10.446, 2.849, 21.264], [1.362, 8.093, 20.786], [7.861, 4.599, 22.366], [0.382, 2.66, 18.959], [9.212, -0.44, 17.552], [3.763, 6.356, 22.796], [7.467, 5.587, 13.726], [5.44, 6.357, 19.145], [0.453, 6.156, 15.549], [5.231, -0.546, 19.184], [6.61, 8.096, 20.782], [6.569, 6.35, 22.739], [4.402, 4.505, 13.665], [5.735, 1.24, 16.866], [6.565, 2.853, 22.737], [2.611, 4.605, 22.369], [4.122, 4.947, 16.902], [1.358, 1.098, 20.781], [2.802, -0.46, 17.693], [9.149, 6.481, 16.561], [6.609, 4.6, 20.781], [8.276, 1.553, 17.813], [1.359, 4.598, 20.783], [7.574, 6.855, 17.877], [8.825, 4.747, 17.938], [3.757, -0.644, 22.788], [9.331, 1.097, 20.973], [2.478, 0.354, 14.542], [1.32, 6.349, 22.744], [1.315, -0.646, 22.738], [10.506, -0.476, 19.153], [6.854, 5.009, 18.647], [0.362, 0.562, 16.897], [10.447, -0.652, 21.264], [4.379, 2.75, 15.044], [1.426, 9.459, 15.819], [1.079, 9.691, 12.332], [2.332, 3.179, 11.609], [5.47, 2.795, 19.044], [3.041, 0.107, 12.013], [2.602, 4.957, 14.601], [0.332, 6.999, 14.208], [6.348, 8.45, 14.729], [5.248, 8.564, 16.895], [6.59, 3.902, 17.015], [4.066, 5.535, 11.99], [8.733, 4.591, 15.117], [3.744, 8.893, 17.164], [1.24, 4.203, 12.135], [7.6, 2.832, 13.689], [7.64, -0.466, 15.956], [0.363, 4.103, 14.243]]}, "run_times": ["melt and quench of 2 cells with the learned potential PET-MAD, 64 runs (162 atoms): 2,547 to 5,842 s each on 4 vCPUs (AMD EPYC, Intel Xeon).", "r²SCAN relaxation, 128 runs (162 atoms): 96 to 943 s each on 16 vCPUs (AMD EPYC, Intel Xeon).", "HSE06 single point, 4 runs (162 atoms): 410 to 901 s each on 16 vCPUs (AMD EPYC, Intel Xeon)."]}